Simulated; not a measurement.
{"subject": "Diffusion of Li along the coincidence interface of Mo(001) with TiN(001)", "series": ["Solutes and the host's own atoms diffusing along the coincidence interface of Mo(001) with TiN(001), in which the moving element changes", "Diffusion of Li along interfaces of Mo (bcc), in which the liner or cap changes"], "method": "Plane-wave PAW r²SCAN, at a cutoff of 510 eV, with no spin–orbit coupling, zero-point energy, tunnelling or entropy. The periodic cell has 146 sites and one defect, 8.9 Å from its images. Its size is fixed, as are the atoms at its second interface, 15.0 Å away through the Mo and 8.6 Å on the other side. The perfect crystal's cell has 128 sites, and meshes that are about as dense. A learned potential proposed the defect's forms and the hops between them, some of several atoms at once, from 4.5 Å into the Mo, where heights are negative, to 1.0 Å beyond the interface. The guest wasn't tried on the sites of the TiN or inside that, where it may lie lower. An optimiser of ours then relaxed on r²SCAN's forces the forms that might be lowest, and the forms and saddles of the lowest routes, aiming at 0.03 eV/Å, on 5 k-points and with a Gaussian smearing of 0.25 eV. Those runs had no spin. It passed by those of the host's hops that the potential, corrected by the case's DFT results, put about 0.3 eV or more under their route's top. For some lesser hop it found only a path that stays under the route's top, and no saddle. Hops in which atoms pass from site to site in a ring round the cell were left out. Each relaxed hop was traced from end to end, in steps that move no atom by more than about 1 Å, so a short one may have no points but its ends and its top. No frequencies were calculated. Each energy is a single point on 33 k-points, with a search for lower electronic states, extrapolated from a smearing of 0.15 eV. There the program solves a few k-points and interpolates to the rest, and the search's trials take a coarser mesh. The other methods are such single points on r²SCAN's deciding structures, on 33 k-points, scaled to their own volume of Mo: PBEsol (480 eV, lengths × 0.9932) and RPBE (480 eV, lengths × 1.008). Lengths, charges and moments are r²SCAN's. A route is a chain of hops that carries Li on without end, at least partly along the named direction, and its migration barrier is its highest point over that defect's lowest form. A guest and its vacancy or extra atom travel together, within about half the cell's width, so routes on which they part are left out. Each activation energy counts from the lowest state in its own cell, so where the interface binds the mover it can have a higher one than the crystal and still carry more. An activation energy adds the cost of forming that defect from the lowest state of Li in the same cell, with the host's atoms taken from or given to the perfect crystal.", "known_errors": "In random cases without a gap, a second search, twice as hard and on another potential, changed the easiest direction's value by 0.03 eV on average (2% of the mean value), and by over 0.1 eV in 4 of 32, and the other direction's by 0.02 eV on average (1% of the mean value), and by over 0.1 eV in 3 of 32. In tests, mostly of metals' grain boundaries, a new search in a cell of about twice the area changed the easiest direction's value by 0.15 eV on average (8% of the mean value), and by over 0.1 eV in 7 of 12, and the other direction's by 0.13 eV on average (6% of the mean value), and by over 0.1 eV in 3 of 11. One ordered boundary or interface at 0 K isn't a real one, which is more disordered and has many routes.", "lab_check": "This sort missed its lab check, of activation energies along wires' interfaces. Differences between liners or caps were off by 0.39 eV, or 128% of their measured size. Real liners and caps are often amorphous, and ours are crystals.", "clean_interface": {"method": "r²SCAN", "surface_cells_of_wire_and_partner": [8, 9], "angle_between_their_shortest_lattice_vectors_deg": 45.0, "wire_strain_percent": 0, "partner_principal_strains_percent": [-0.7, -0.7], "wire_thickness_A": 15.0, "partner_thickness_A": 8.7, "wire_atoms_in_a_full_layer": 8, "wire_atoms_added_at_the_interface": 2, "wires_outer_layers": [{"atoms": 10, "spacing_from_the_partners_first_layer_A": 2.23}], "pairs_across_the_interface": {"Mo-N": {"shortest_A": 2.03, "within_2.7_A": {"pairs_per_nm2": 11.3, "mean_A": 2.19}}, "Mo-Ti": {"shortest_A": 2.56, "within_3.77_A": {"pairs_per_nm2": 46.6, "mean_A": 3.04}}}, "work_of_separation_J_m2": 2.38, "parted_face": "The faces keep the interface's own arrangement or number of atoms, so they aren't both perfect.", "work_of_adhesion_against_a_perfect_face_J_m2": 2.26, "work_of_parting_one_layer_within_the_wire_J_m2": 4.89, "found_by": "learned potentials' searches over translations and the number of the wire's atoms, with the lowest forms relaxed in r²SCAN. The orientation and termination were chosen, and the interface was kept sharp."}, "in_the_perfect_crystal": [{"defect": "Li on a site", "searched": {"PET-MAD": {"starts": 5, "forms": 1}, "r²SCAN": {"forms": 1}}, "forms": [{"form": "A", "Li": {"neighbours_A": {"Mo": [2.74, 2.74, 2.75, 2.75, 2.75, 2.75, 2.75, 2.75, 3.11, 3.11, 3.11, 3.11, 3.11, 3.11]}, "next_atom_beyond_those_A": 4.45, "Voronoi_volume_A3": 15.7, "from_the_nearest_Mo_site_A": 0.0, "Bader_charge_e": 0.83}, "over_the_lowest_form_eV": {"r²SCAN": 0.0}}], "lowest_form_over_the_lowest_state_of_Li_here_eV": {"r²SCAN": 0.0, "PBEsol": 0.0, "RPBE": 0.0}}, {"defect": "Li in place of Mo, with one Mo vacancy", "searched": {"PET-MAD": {"starts": 25, "forms": 7, "paths": 17}, "r²SCAN": {"forms": 6, "paths": 2, "further_tops_looked_at": 4}}, "forms": [{"form": "A", "Li": {"neighbours_A": {"Mo": [2.73, 2.73, 2.73, 2.76, 2.76, 2.76, 2.84, 3.05, 3.06, 3.06, 3.17, 3.17, 3.17]}, "next_atom_beyond_those_A": 4.34, "Voronoi_volume_A3": 17.5, "from_the_nearest_Mo_site_A": 0.11, "Bader_charge_e": 0.83}, "emptiest_Mo_site_before_it_was_emptied": {"neighbours_A": {"Mo": [2.73, 2.73, 2.73, 2.73, 2.73, 2.73, 2.73, 2.73, 3.15, 3.15, 3.15, 3.15, 3.15, 3.15]}, "next_atom_beyond_those_A": 4.46, "Voronoi_volume_A3": 15.6}, "nearest_atom_to_that_site_now_A": 2.62, "Li_to_that_A": 2.62, "over_the_lowest_form_eV": {"r²SCAN": 0.0}}, {"form": "B", "Li": {"neighbours_A": {"Mo": [2.74, 2.74, 2.75, 2.75, 2.75, 2.75, 2.75, 2.76, 3.1, 3.11, 3.11, 3.11, 3.11, 3.11]}, "next_atom_beyond_those_A": 4.45, "Voronoi_volume_A3": 15.7, "from_the_nearest_Mo_site_A": 0.0, "Bader_charge_e": 0.83}, "emptiest_Mo_site_before_it_was_emptied": {"neighbours_A": {"Mo": [2.73, 2.73, 2.73, 2.73, 2.73, 2.73, 2.73, 2.73, 3.15, 3.15, 3.15, 3.15, 3.15, 3.15]}, "next_atom_beyond_those_A": 4.46, "Voronoi_volume_A3": 15.6}, "nearest_atom_to_that_site_now_A": 2.7, "Li_to_that_A": 5.22, "over_the_lowest_form_eV": {"r²SCAN": 0.02}}, {"form": "C", "Li": {"neighbours_A": {"Mo": [2.74, 2.74, 2.74, 2.75, 2.75, 2.75, 2.75, 2.75, 3.11, 3.11, 3.11, 3.11, 3.11, 3.11]}, "next_atom_beyond_those_A": 4.45, "Voronoi_volume_A3": 15.7, "from_the_nearest_Mo_site_A": 0.0, "Bader_charge_e": 0.83}, "emptiest_Mo_site_before_it_was_emptied": {"neighbours_A": {"Mo": [2.73, 2.73, 2.73, 2.73, 2.73, 2.73, 2.73, 2.73, 3.15, 3.15, 3.15, 3.15, 3.15, 3.15]}, "next_atom_beyond_those_A": 4.46, "Voronoi_volume_A3": 15.6}, "nearest_atom_to_that_site_now_A": 2.71, "Li_to_that_A": 7.05, "over_the_lowest_form_eV": {"r²SCAN": 0.05}}, {"form": "D", "Li": {"neighbours_A": {"Mo": [2.75, 2.75, 2.75, 2.75, 2.75, 2.75, 2.75, 2.75, 3.1, 3.1, 3.11, 3.11, 3.11, 3.11]}, "next_atom_beyond_those_A": 4.45, "Voronoi_volume_A3": 15.7, "from_the_nearest_Mo_site_A": 0.0, "Bader_charge_e": 0.83}, "emptiest_Mo_site_before_it_was_emptied": {"neighbours_A": {"Mo": [2.73, 2.73, 2.73, 2.73, 2.73, 2.73, 2.73, 2.73, 3.15, 3.15, 3.15, 3.15, 3.15, 3.15]}, "next_atom_beyond_those_A": 4.46, "Voronoi_volume_A3": 15.6}, "nearest_atom_to_that_site_now_A": 2.69, "Li_to_that_A": 4.45, "over_the_lowest_form_eV": {"r²SCAN": 0.09}}], "lowest_form_over_the_lowest_state_of_Li_here_eV": {"r²SCAN": 3.05, "PBEsol": 3.0, "RPBE": 2.78}, "main_hops": [{"hop": 1, "between_forms": ["A", "A"], "atoms_that_move_A": [["Li", 2.52]], "Li_at_the_top": {"neighbours_A": {"Mo": [2.66, 2.66, 2.66, 2.66, 2.66, 2.66]}, "next_atom_beyond_those_A": 3.38, "Voronoi_volume_A3": 19.3, "Bader_charge_e": 0.83}, "top_over_its_two_ends_eV": {"r²SCAN": [0.5, 0.5]}, "top_over_the_lowest_form_eV": {"r²SCAN": 0.5}}, {"hop": 2, "between_forms": ["A", "D"], "atoms_that_move_A": [["Mo", 2.67]], "Mo_at_the_top": {"neighbours_A": {"Mo": [2.64, 2.66, 2.66, 2.67, 2.68, 2.7]}, "next_atom_beyond_those_A": 3.28, "Voronoi_volume_A3": 19.2, "Bader_charge_e": 0.09}, "top_over_its_two_ends_eV": {"r²SCAN": [1.35, 1.25]}, "top_over_the_lowest_form_eV": {"r²SCAN": 1.35}}], "lowest_route_in_any_direction": {"hops_in_a_repeat": 7, "repeat_A": 2.74, "highest_hop": 2, "migration_barrier_eV": {"r²SCAN": 1.35, "PBEsol": 1.26, "RPBE": 1.19}}}, {"defect": "Li as an interstitial, or on a site beside an interstitial Mo atom", "searched": {"PET-MAD": {"starts": 59, "forms": 6, "paths": 414}, "r²SCAN": {"forms": 2, "paths": 2, "further_tops_looked_at": 43}}, "forms": [{"form": "A", "Li": {"neighbours_A": {"Mo": [2.03, 2.03, 2.31, 2.31, 2.32, 2.32]}, "next_atom_beyond_those_A": 3.51, "Voronoi_volume_A3": 10.8, "from_the_nearest_Mo_site_A": 1.57, "Bader_charge_e": 0.73}, "over_the_lowest_form_eV": {"r²SCAN": 0.0}}, {"form": "B", "Li": {"neighbours_A": {"Mo": [1.94, 1.94]}, "next_atom_beyond_those_A": 2.6, "Voronoi_volume_A3": 11.6, "from_the_nearest_Mo_site_A": 1.36, "Bader_charge_e": 0.74}, "over_the_lowest_form_eV": {"r²SCAN": 0.06}}], "lowest_form_over_the_lowest_state_of_Li_here_eV": {"r²SCAN": 4.47, "PBEsol": 4.53, "RPBE": 4.44}, "main_hops": [{"hop": 1, "between_forms": ["A", "A"], "atoms_that_move_A": [["Li", 2.73]], "Li_at_the_top": {"neighbours_A": {"Mo": [1.97, 2.01, 2.25, 2.38, 2.44]}, "next_atom_beyond_those_A": 2.89, "Voronoi_volume_A3": 11.5, "Bader_charge_e": 0.74}, "top_over_its_two_ends_eV": {"r²SCAN": [0.15, 0.15]}, "top_over_the_lowest_form_eV": {"r²SCAN": 0.15}}], "lowest_route_in_any_direction": {"hops_in_a_repeat": 1, "repeat_A": 2.74, "highest_hop": 1, "migration_barrier_eV": {"r²SCAN": 0.15, "PBEsol": 0.17, "RPBE": 0.14}}}], "at_the_interface": [{"defect": "Li on a site", "searched": {"PET-MAD": {"starts": 29, "forms": 13}, "r²SCAN": {"forms": 1}}, "forms": [{"form": "A", "Li": {"height_A": -1.73, "neighbours_A": {"Mo": [2.6, 2.6, 2.6, 2.61, 2.77, 2.81, 2.81, 2.82, 2.82], "Ti": [2.74]}, "next_atom_beyond_those_A": 3.43, "Voronoi_volume_A3": 15.6, "from_the_nearest_Mo_site_A": 0.09, "Bader_charge_e": 0.8}, "over_the_lowest_form_eV": {"r²SCAN": 0.0}}], "lowest_form_over_the_lowest_state_of_Li_here_eV": {"r²SCAN": 0.0, "PBEsol": 0.0, "RPBE": 0.0}}, {"defect": "Li in place of Mo, with one Mo vacancy", "searched": {"PET-MAD": {"starts": 197, "forms": 192, "paths": 449}, "r²SCAN": {"forms": 19, "paths": 9, "further_tops_looked_at": 22}}, "forms": [{"form": "A", "Li": {"height_A": -1.6, "neighbours_A": {"Mo": [2.59, 2.6, 2.6, 2.62, 2.86, 2.88, 2.88, 2.92, 2.92], "Ti": [2.71], "N": [3.29, 3.29, 3.32, 3.32]}, "next_atom_beyond_those_A": 3.93, "Voronoi_volume_A3": 16.1, "from_the_nearest_Mo_site_A": 0.23, "Bader_charge_e": 0.8}, "emptiest_Mo_site_before_it_was_emptied": {"height_A": -0.82, "neighbours_A": {"N": [2.04]}, "next_atom_beyond_those_A": 2.52, "Voronoi_volume_A3": 15.1}, "nearest_atom_to_that_site_now_A": 1.58, "Li_to_that_A": 4.71, "host_atoms_well_off_their_sites": 1, "over_the_lowest_form_eV": {"r²SCAN": 0.0}}, {"form": "B", "Li": {"height_A": -1.6, "neighbours_A": {"Mo": [2.59, 2.59, 2.6, 2.62, 2.86, 2.88, 2.88, 2.91, 2.91], "Ti": [2.71], "N": [3.29, 3.3, 3.3, 3.32]}, "next_atom_beyond_those_A": 3.94, "Voronoi_volume_A3": 16.1, "from_the_nearest_Mo_site_A": 0.23, "Bader_charge_e": 0.8}, "emptiest_Mo_site_before_it_was_emptied": {"height_A": -0.82, "neighbours_A": {"N": [2.03]}, "next_atom_beyond_those_A": 2.51, "Voronoi_volume_A3": 15.1}, "nearest_atom_to_that_site_now_A": 1.56, "Li_to_that_A": 4.71, "host_atoms_well_off_their_sites": 1, "over_the_lowest_form_eV": {"r²SCAN": 0.05}}, {"form": "C", "Li": {"height_A": -0.59, "neighbours_A": {"N": [1.83]}, "next_atom_beyond_those_A": 2.48, "Voronoi_volume_A3": 14.0, "from_the_nearest_Mo_site_A": 0.28, "Bader_charge_e": 0.8}, "emptiest_Mo_site_before_it_was_emptied": {"height_A": -1.83, "neighbours_A": {"Ti": [2.56], "Mo": [2.6, 2.61, 2.61, 2.61, 2.74, 2.86, 2.86, 2.86, 2.86]}, "next_atom_beyond_those_A": 3.54, "Voronoi_volume_A3": 15.3}, "nearest_atom_to_that_site_now_A": 2.47, "Li_to_that_A": 4.85, "over_the_lowest_form_eV": {"r²SCAN": 0.53}}, {"form": "D", "Li": {"height_A": -1.24, "neighbours_A": {"Mo": [2.77, 2.78, 2.78, 2.78, 3.08, 3.09, 3.09, 3.09, 3.21], "N": [2.81, 2.81], "Ti": [2.82, 2.82]}, "next_atom_beyond_those_A": 3.96, "Voronoi_volume_A3": 17.3, "from_the_nearest_Mo_site_A": 1.36, "Bader_charge_e": 0.84}, "emptiest_Mo_site_before_it_was_emptied": {"height_A": -0.82, "neighbours_A": {"N": [2.04]}, "next_atom_beyond_those_A": 2.52, "Voronoi_volume_A3": 15.1}, "nearest_atom_to_that_site_now_A": 1.37, "Li_to_that_A": 1.37, "over_the_lowest_form_eV": {"r²SCAN": 0.66}}, {"form": "E", "Li": {"height_A": -0.96, "neighbours_A": {"N": [2.06]}, "next_atom_beyond_those_A": 2.74, "Voronoi_volume_A3": 18.7, "from_the_nearest_Mo_site_A": 0.42, "Bader_charge_e": 0.84}, "emptiest_Mo_site_before_it_was_emptied": {"height_A": -1.83, "neighbours_A": {"Ti": [2.56], "Mo": [2.6, 2.61, 2.61, 2.61, 2.74, 2.86, 2.86, 2.86, 2.86]}, "next_atom_beyond_those_A": 3.54, "Voronoi_volume_A3": 15.3}, "nearest_atom_to_that_site_now_A": 2.48, "Li_to_that_A": 2.59, "over_the_lowest_form_eV": {"r²SCAN": 0.7}}, {"form": "F", "Li": {"height_A": -0.98, "neighbours_A": {"N": [2.15]}, "next_atom_beyond_those_A": 2.62, "Voronoi_volume_A3": 16.6, "from_the_nearest_Mo_site_A": 0.23, "Bader_charge_e": 0.83}, "emptiest_Mo_site_before_it_was_emptied": {"height_A": -1.19, "neighbours_A": {"N": [2.32], "Mo": [2.6, 2.6, 2.67, 2.67, 2.86], "Ti": [2.77]}, "next_atom_beyond_those_A": 3.14, "Voronoi_volume_A3": 16.3}, "nearest_atom_to_that_site_now_A": 2.47, "Li_to_that_A": 3.85, "over_the_lowest_form_eV": {"r²SCAN": 1.94}}], "lowest_form_over_the_lowest_state_of_Li_here_eV": {"r²SCAN": 0.52, "PBEsol": 0.63, "RPBE": 0.41}, "main_hops": [{"hop": 1, "between_forms": ["D", "C"], "atoms_that_move_A": [["Mo", 2.8], ["Mo", 2.5], ["Li", 1.59]], "Li_at_the_top": {"height_A": -1.33, "neighbours_A": {"Mo": [2.56, 2.66, 2.75, 2.78, 2.88, 2.98, 3.05, 3.17, 3.2], "Ti": [2.74, 3.03], "N": [2.8, 2.86]}, "next_atom_beyond_those_A": 3.7, "Voronoi_volume_A3": 16.5, "Bader_charge_e": 0.83}, "top_over_its_two_ends_eV": {"r²SCAN": [1.4, 1.53]}, "top_over_the_lowest_form_eV": {"r²SCAN": 2.06}}, {"hop": 2, "between_forms": ["F", "one that isn't listed"], "atoms_that_move_A": [["Mo", 2.43], ["Mo", 1.17]], "Mo_at_the_top": {"height_A": -0.89, "neighbours_A": {"N": [2.14], "Mo": [2.4]}, "next_atom_beyond_those_A": 2.69, "Voronoi_volume_A3": 17.5, "Bader_charge_e": 0.02}, "top_over_the_lowest_form_eV": {"r²SCAN": 2.16}}, {"hop": 3, "between_forms": ["F", "E"], "atoms_that_move_A": [["Mo", 2.54]], "Mo_at_the_top": {"height_A": -1.46, "neighbours_A": {"Mo": [2.41, 2.45]}, "next_atom_beyond_those_A": 2.72, "Voronoi_volume_A3": 17.8, "Bader_charge_e": -0.18}, "top_over_its_two_ends_eV": {"r²SCAN": [0.26, 1.5]}, "top_over_the_lowest_form_eV": {"r²SCAN": 2.2}}], "lowest_route_along_[010]": {"hops_in_a_repeat": 14, "repeat_A": {"[010]": 6.3, "[-100]": 6.3}, "highest_hop": 3, "migration_barrier_eV": {"r²SCAN": 2.2, "PBEsol": 2.19, "RPBE": 2.04}}, "lowest_route_along_[-100]": {"hops_in_a_repeat": 14, "repeat_A": {"[010]": 6.3, "[-100]": 6.3}, "highest_hop": 3, "migration_barrier_eV": {"r²SCAN": 2.2, "PBEsol": 2.19, "RPBE": 2.04}}}, {"defect": "Li as an interstitial, or on a site beside an interstitial Mo atom", "searched": {"PET-MAD": {"starts": 252, "forms": 93, "paths": 1024}, "r²SCAN": {"forms": 19, "paths": 13, "further_tops_looked_at": 56}}, "forms": [{"form": "A", "Li": {"height_A": -0.47, "neighbours_A": {"N": [1.8]}, "next_atom_beyond_those_A": 2.29, "Voronoi_volume_A3": 12.9, "from_the_nearest_Mo_site_A": 1.28, "Bader_charge_e": 0.8}, "host_atoms_well_off_their_sites": 1, "over_the_lowest_form_eV": {"r²SCAN": 0.0}}, {"form": "B", "Li": {"height_A": -0.48, "neighbours_A": {"N": [1.8]}, "next_atom_beyond_those_A": 2.28, "Voronoi_volume_A3": 12.8, "from_the_nearest_Mo_site_A": 1.27, "Bader_charge_e": 0.8}, "host_atoms_well_off_their_sites": 1, "over_the_lowest_form_eV": {"r²SCAN": 0.01}}, {"form": "C", "Li": {"height_A": -0.48, "neighbours_A": {"N": [1.8]}, "next_atom_beyond_those_A": 2.28, "Voronoi_volume_A3": 13.0, "from_the_nearest_Mo_site_A": 1.24, "Bader_charge_e": 0.8}, "host_atoms_well_off_their_sites": 1, "over_the_lowest_form_eV": {"r²SCAN": 0.02}}, {"form": "D", "Li": {"height_A": -2.15, "neighbours_A": {"Mo": [2.19, 2.23, 2.3, 2.44, 2.57, 2.67, 2.69, 2.78, 2.8]}, "next_atom_beyond_those_A": 3.36, "Voronoi_volume_A3": 12.4, "from_the_nearest_Mo_site_A": 1.62, "Bader_charge_e": 0.77}, "over_the_lowest_form_eV": {"r²SCAN": 1.22}}], "lowest_form_over_the_lowest_state_of_Li_here_eV": {"r²SCAN": 1.79, "PBEsol": 1.86, "RPBE": 1.75}, "main_hops": [{"hop": 1, "between_forms": ["A", "D"], "atoms_that_move_A": [["Li", 2.82], ["Mo", 1.09]], "Li_at_the_top": {"height_A": -1.44, "neighbours_A": {"Mo": [2.14, 2.27, 2.28, 2.35, 2.36], "Ti": [2.62]}, "next_atom_beyond_those_A": 2.97, "Voronoi_volume_A3": 12.8, "Bader_charge_e": 0.77}, "top_over_its_two_ends_eV": {"r²SCAN": [1.54, 0.32]}, "top_over_the_lowest_form_eV": {"r²SCAN": 1.54}}], "lowest_route_along_[010]": {"hops_in_a_repeat": 8, "repeat_A": {"[010]": 6.3, "[-100]": 6.3}, "highest_hop": 1, "migration_barrier_eV": {"r²SCAN": 1.54, "PBEsol": 1.5, "RPBE": 1.52}}, "lowest_route_along_[-100]": {"hops_in_a_repeat": 8, "repeat_A": {"[010]": 6.3, "[-100]": 6.3}, "highest_hop": 1, "migration_barrier_eV": {"r²SCAN": 1.54, "PBEsol": 1.5, "RPBE": 1.52}}}], "result": {"in the perfect crystal": {"carried_in_r²SCAN_by": "Li in place of Mo, with one Mo vacancy", "activation_energy_eV": {"r²SCAN": 4.4, "PBEsol": 4.26, "RPBE": 3.97}}, "along [010]": {"carried_in_r²SCAN_by": "Li in place of Mo, with one Mo vacancy", "activation_energy_eV": {"r²SCAN": 2.72, "PBEsol": 2.82, "RPBE": 2.45}}, "along [-100]": {"carried_in_r²SCAN_by": "Li in place of Mo, with one Mo vacancy", "activation_energy_eV": {"r²SCAN": 2.72, "PBEsol": 2.82, "RPBE": 2.45}}, "segregation_energy_eV_negative_if_bound": {"r²SCAN": -1.55, "PBEsol": -1.49, "RPBE": -1.38}, "easiest_top_over_the_lowest_state_in_the_perfect_crystal_eV": {"r²SCAN": 1.16, "PBEsol": 1.33, "RPBE": 1.07}, "easiest_direction_less_the_perfect_crystal_eV": {"r²SCAN": -1.69, "PBEsol": -1.44, "RPBE": -1.52}, "agreement": "The methods agree on the sign. In r²SCAN, PBEsol and RPBE the activation energy is lower along the interface. They span 0.25 eV, or 15% of the largest.", "with_the_segregation_energy_counted": {"about": "That difference plus the segregation energy is the change in the activation energy of the flux of Li, while it's dilute and in equilibrium with the perfect crystal. A strongly bound one soon fills its sites, and then gains less.", "easiest_direction_less_the_perfect_crystal_eV": {"r²SCAN": -3.24, "PBEsol": -2.93, "RPBE": -2.9}, "agreement": "The methods agree on the sign. In r²SCAN, PBEsol and RPBE that flux has a lower activation energy along the interface. They span 0.34 eV, or 10% of the largest."}, "log10_rates": {"about": "The common logarithm of (kT/h) exp(−E/kT), per second, with that activation energy as E. The prefactor is assumed, and entropies and correlation are left out, so it may be off by a few powers of ten.", "at_100_C": {"easiest direction": {"r²SCAN": -23.8, "PBEsol": -25.2, "RPBE": -20.2, "spread": 5.0}, "perfect crystal": {"r²SCAN": -46.5, "PBEsol": -44.6, "RPBE": -40.7, "spread": 5.8}}, "at_400_C": {"easiest direction": {"r²SCAN": -7.2, "PBEsol": -8.0, "RPBE": -5.2, "spread": 2.8}, "perfect crystal": {"r²SCAN": -19.8, "PBEsol": -18.7, "RPBE": -16.6, "spread": 3.2}}}}, "structures": {"of": "Li in place of Mo, with one Mo vacancy, at the interface, relaxed in r²SCAN", "cell_A": [[6.3013, 6.3013, 0.0], [-6.3013, 6.3013, 0.0], [-0.3913, -0.3913, 23.6406]], "interface_at_z_A": 11.82, "symbols": "Ti N Ti N Ti N Ti N Ti N Ti N Ti N Ti N Ti N Mo Mo Mo Mo Mo Mo Mo Mo Ti N Ti N Ti N Ti N Ti N Ti N Ti N Ti N Ti N Ti N Ti N Ti N Ti N Ti N Ti N Ti N Ti N Ti N Ti N Ti N Ti N Ti N Ti N Ti N Ti N Ti N Ti N Mo Mo Mo Mo Mo Mo Mo Mo Mo Mo Mo Mo Mo Mo Mo Mo Mo Mo Mo Mo Mo Mo Mo Mo Mo Mo Mo Mo Mo Mo Mo Mo Mo Mo Mo Mo Mo Mo Mo Mo Mo Mo Mo Mo Mo Mo Mo Mo Mo Mo Mo Mo Mo Mo Mo Mo Mo Mo Mo Mo Mo Mo Mo Mo Li", "lowest_form_A": [[6.43, -4.07, 19.22], [6.33, -6.25, 19.46], [2.11, 0.07, 19.35], [2.19, -2.01, 19.34], [4.27, -2.09, 19.35], [4.25, -4.17, 19.46], [10.57, 0.07, 19.35], [10.54, -2.02, 19.36], [6.41, 4.2, 19.25], [6.34, 2.15, 19.35], [8.4, 2.21, 19.25], [8.48, 0.04, 19.36], [8.42, -2.08, 19.26], [2.19, 2.15, 19.35], [4.27, 2.18, 19.27], [4.27, 0.07, 19.15], [6.38, 0.07, 19.27], [6.35, -2.0, 19.35], [5.86, 5.15, 21.56], [5.78, -4.72, 21.58], [9.35, 1.66, 21.56], [2.71, -1.48, 21.5], [2.71, 1.81, 21.5], [9.28, -1.22, 21.51], [6.01, -1.49, 21.5], [6.02, 1.83, 21.51], [6.36, 2.16, 12.93], [6.38, 0.04, 12.74], [8.45, 0.08, 12.88], [8.49, -2.0, 12.87], [4.28, 4.25, 12.88], [4.24, 2.18, 12.74], [4.33, 0.13, 12.92], [4.26, -2.05, 13.01], [6.4, -2.08, 12.96], [6.36, -4.14, 12.85], [8.42, -4.09, 12.96], [2.15, 0.07, 13.01], [2.08, -2.12, 12.93], [8.48, 2.14, 12.76], [4.3, -4.18, 12.97], [10.57, 0.07, 13.01], [6.31, -6.2, 12.97], [6.33, 4.29, 12.77], [6.37, 0.05, 14.99], [6.36, -2.03, 15.04], [8.48, -2.02, 15.05], [2.16, 2.17, 15.04], [4.25, 2.17, 14.99], [4.26, 0.07, 15.01], [4.25, -2.03, 15.01], [4.26, -4.14, 15.06], [6.36, -4.14, 15.08], [0.06, 0.06, 15.07], [2.16, 0.06, 15.01], [2.15, -2.04, 15.04], [8.47, 2.16, 15.03], [8.46, 0.06, 15.03], [10.54, 0.04, 15.06], [10.56, -2.04, 15.02], [6.36, 4.27, 15.03], [6.36, 2.16, 14.98], [6.34, -2.02, 17.17], [6.36, -4.14, 17.17], [2.18, 2.14, 17.17], [2.15, 0.06, 17.19], [4.25, 0.05, 17.18], [4.26, -2.05, 17.19], [4.26, -4.16, 17.23], [10.57, 0.07, 17.23], [6.34, -6.24, 17.23], [6.36, 4.26, 17.16], [2.18, -2.02, 17.18], [8.46, 2.16, 17.16], [8.49, 0.06, 17.2], [8.46, -2.04, 17.17], [10.56, -2.01, 17.2], [4.26, 2.17, 17.16], [6.35, 2.15, 17.12], [6.37, 0.06, 17.16], [1.26, 0.19, 23.05], [7.54, -2.96, 23.02], [4.39, -2.94, 23.05], [4.38, 0.19, 22.97], [4.39, 3.32, 23.01], [10.68, 0.18, 23.21], [7.52, 0.19, 23.01], [7.53, 3.33, 23.03], [3.21, 2.15, 1.0], [9.49, -1.01, 1.01], [6.35, -0.99, 1.0], [6.34, 2.15, 1.0], [6.36, 5.29, 1.02], [6.36, -4.14, 1.02], [9.49, 2.16, 1.02], [3.21, -0.99, 1.01], [4.77, 3.72, 2.56], [11.07, 0.57, 2.64], [7.92, 0.57, 2.56], [7.92, 3.73, 2.59], [1.63, 0.57, 2.57], [7.93, -2.57, 2.59], [4.77, -2.56, 2.57], [4.78, 0.58, 2.55], [9.49, 2.15, 4.19], [3.2, -1.0, 4.2], [6.35, 5.3, 4.19], [6.35, -4.15, 4.18], [6.34, -1.0, 4.18], [6.34, 2.15, 4.19], [3.2, 2.15, 4.18], [9.49, -1.01, 4.19], [4.76, -2.57, 5.74], [4.77, 0.57, 5.76], [1.63, 0.56, 5.74], [7.92, -2.58, 5.78], [7.92, 0.57, 5.74], [7.92, 3.73, 5.78], [4.77, 3.72, 5.74], [11.07, 0.57, 5.8], [6.36, -0.99, 7.35], [6.35, 2.15, 7.37], [3.21, 2.17, 7.35], [9.49, -1.01, 7.37], [9.48, 2.12, 7.36], [3.19, -1.01, 7.4], [6.31, 5.28, 7.36], [6.34, -4.16, 7.31], [7.91, 0.57, 8.88], [7.98, 3.78, 9.03], [4.77, 3.71, 8.88], [11.04, 0.54, 9.06], [4.88, -2.7, 8.78], [4.71, 0.51, 9.01], [1.5, 0.68, 8.78], [7.92, -2.58, 9.01], [9.24, 2.04, 10.56], [2.28, -0.09, 11.02], [6.24, 5.05, 10.56], [6.32, -4.17, 10.57], [6.4, -0.7, 10.58], [3.49, 2.2, 10.57], [9.36, -1.14, 10.53], [4.11, -1.92, 11.02], [6.35, 2.15, 10.22]], "top_of_the_easiest_route_A": [[6.43, -4.07, 19.22], [6.33, -6.25, 19.46], [2.11, 0.07, 19.35], [2.19, -2.01, 19.34], [4.27, -2.09, 19.35], [4.25, -4.17, 19.46], [10.57, 0.07, 19.35], [10.54, -2.02, 19.36], [6.41, 4.2, 19.25], [6.34, 2.15, 19.35], [8.4, 2.21, 19.25], [8.48, 0.04, 19.36], [8.42, -2.08, 19.26], [2.19, 2.15, 19.35], [4.27, 2.18, 19.27], [4.27, 0.07, 19.15], [6.38, 0.07, 19.27], [6.35, -2.0, 19.35], [5.86, 5.15, 21.56], [5.78, -4.72, 21.58], [9.35, 1.66, 21.56], [2.71, -1.48, 21.5], [2.71, 1.81, 21.5], [9.28, -1.22, 21.51], [6.01, -1.49, 21.5], [6.02, 1.83, 21.51], [6.26, 2.15, 12.95], [6.3, 0.04, 12.91], [8.32, 0.14, 12.96], [8.41, -2.03, 12.99], [4.27, 4.27, 12.96], [4.2, 2.16, 12.85], [4.3, 0.05, 12.97], [4.2, -2.07, 12.93], [6.3, -2.06, 12.96], [6.31, -4.13, 12.85], [8.39, -4.13, 12.97], [2.12, 0.07, 13.01], [2.04, -2.12, 12.97], [8.35, 2.16, 12.89], [4.17, -4.13, 12.92], [10.49, 0.1, 12.96], [6.3, -6.16, 12.94], [6.3, 4.31, 12.83], [6.32, 0.06, 15.06], [6.31, -2.04, 15.04], [8.41, -2.03, 15.03], [2.12, 2.17, 15.06], [4.22, 2.17, 15.03], [4.22, 0.05, 15.04], [4.21, -2.06, 15.01], [4.21, -4.14, 15.04], [6.32, -4.14, 15.08], [0.01, 0.06, 15.06], [2.11, 0.06, 15.03], [2.12, -2.04, 15.06], [8.4, 2.16, 15.07], [8.42, 0.07, 15.06], [10.51, 0.08, 15.03], [10.52, -2.02, 15.05], [6.32, 4.28, 15.06], [6.31, 2.17, 15.04], [6.32, -2.03, 17.19], [6.34, -4.14, 17.17], [2.16, 2.15, 17.19], [2.12, 0.06, 17.2], [4.23, 0.05, 17.19], [4.24, -2.05, 17.19], [4.24, -4.16, 17.24], [10.54, 0.07, 17.21], [6.32, -6.24, 17.24], [6.34, 4.27, 17.18], [2.16, -2.02, 17.18], [8.44, 2.16, 17.18], [8.47, 0.06, 17.21], [8.44, -2.04, 17.17], [10.54, -2.0, 17.2], [4.24, 2.17, 17.17], [6.32, 2.15, 17.17], [6.35, 0.06, 17.19], [1.29, 0.19, 23.03], [7.58, -2.95, 23.0], [4.42, -2.94, 23.04], [4.42, 0.19, 22.96], [4.43, 3.32, 23.0], [10.71, 0.18, 23.19], [7.55, 0.2, 23.0], [7.57, 3.33, 23.01], [3.28, 2.15, 0.99], [9.56, -1.01, 1.0], [6.42, -0.99, 0.99], [6.41, 2.15, 0.99], [6.42, 5.29, 1.01], [6.43, -4.14, 1.0], [9.55, 2.16, 1.01], [3.27, -0.99, 0.99], [4.86, 3.72, 2.55], [11.17, 0.57, 2.59], [8.01, 0.58, 2.55], [8.02, 3.73, 2.56], [1.72, 0.57, 2.55], [8.02, -2.57, 2.54], [4.86, -2.56, 2.55], [4.87, 0.58, 2.53], [9.61, 2.15, 4.16], [3.32, -1.0, 4.15], [6.46, 5.29, 4.17], [6.47, -4.15, 4.13], [6.46, -0.99, 4.16], [6.48, 2.15, 4.17], [3.33, 2.15, 4.16], [9.62, -1.0, 4.16], [4.91, -2.57, 5.69], [4.92, 0.57, 5.73], [1.77, 0.57, 5.69], [8.07, -2.56, 5.69], [8.07, 0.57, 5.73], [8.06, 3.72, 5.74], [4.91, 3.72, 5.74], [11.21, 0.56, 5.7], [6.52, -0.96, 7.33], [6.52, 2.13, 7.36], [3.44, 2.14, 7.32], [9.66, -1.01, 7.33], [9.65, 2.15, 7.27], [3.38, -0.99, 7.33], [6.5, 5.25, 7.32], [6.51, -4.15, 7.2], [8.22, 0.54, 8.93], [8.25, 3.77, 8.94], [4.94, 3.73, 8.94], [11.36, 0.66, 8.76], [5.08, -2.66, 8.8], [4.92, 0.56, 8.9], [1.68, 0.68, 8.74], [8.02, -2.73, 8.74], [2.35, -0.05, 11.0], [6.36, 4.95, 10.65], [6.49, -4.18, 10.54], [7.12, 2.19, 10.36], [3.79, 2.16, 10.71], [10.33, -0.01, 10.89], [3.88, -2.04, 10.83], [8.73, -1.96, 10.97], [6.36, -0.53, 10.79]]}, "run_times": ["search for forms and paths on the learned potential PET-MAD, 58 runs (127 to 147 atoms): 2 to 4,177 s each on 8 vCPUs (AMD EPYC 9755).", "search for forms and paths on the learned potential PET-MAD, 3 runs (145 to 147 atoms): 87 to 8,263 s each on 16 vCPUs (AMD EPYC 9755).", "force constants on the learned potential PET-MAD, from which DFT's optimiser starts, 28 runs (145 to 147 atoms): 54 to 417 s each on 8 vCPUs (AMD EPYC 9755).", "r²SCAN relaxations of forms, paths and saddles in the DFT code, 42 runs (145 to 147 atoms): 12 to 392 s each on one H100.", "r²SCAN single point, with a search for lower electronic states, in the DFT code, 25 runs (127 to 147 atoms): 35 to 56 s each on one H100.", "PBEsol stresses of the perfect crystal, for its lattice, in the DFT code (1 atoms): 5 s on 16 vCPUs (AMD EPYC).", "PBEsol single point, with a search for lower electronic states, in the DFT code, 15 runs (127 to 147 atoms): 25 to 45 s each on one H100.", "RPBE stresses of the perfect crystal, for its lattice, in the DFT code (1 atoms): 4 s on 16 vCPUs (AMD EPYC).", "RPBE single point, with a search for lower electronic states, in the DFT code, 15 runs (127 to 147 atoms): 19 to 33 s each on one H100.", "r²SCAN single point, with a search for lower electronic states, in the DFT code (146 atoms): 46 s on one H200.", "PBEsol single point, with a search for lower electronic states, in the DFT code (146 atoms): 37 s on one H200.", "RPBE single point, with a search for lower electronic states, in the DFT code (146 atoms): 33 s on one H200.", "r²SCAN relaxations of forms, paths and saddles in the DFT code, 37 runs (127 to 129 atoms): 346 to 4,755 s each on 8 vCPUs (AMD EPYC 9755).", "r²SCAN single point, with a search for lower electronic states, in the DFT code (128 atoms): 387 s on 16 vCPUs (AMD EPYC).", "PBEsol single point, with a search for lower electronic states, in the DFT code (128 atoms): 217 s on 16 vCPUs (AMD EPYC).", "RPBE single point, with a search for lower electronic states, in the DFT code (128 atoms): 160 s on 16 vCPUs (AMD EPYC)."]}